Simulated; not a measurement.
{"formula": "SmCo9Si4", "space_group": "I4/mcm", "property": "electric field gradients and quadrupole couplings", "method": {"name": "r²SCAN", "program": "our DFT code", "known_error": "In our tests on 74 crystals, none a known magnet or with a U, 83 quadrupole couplings lay typically 10% from the measured ones, but small ones can be far off, and in four salts with nearly degenerate d orbitals Fe's Mössbauer splittings were mostly 1.6 to 3 times too large."}, "notes": ["The gradients are for atoms at rest. Vzz is the tensor's principal value of largest size. A coupling is the size of eQVzz/h, for the isotope's tabulated quadrupole moment Q (Stone, IAEA, INDC(NDS)-0833, 2021). A site's number counts its element's sites in the structure's order.", "The gradients are those of the magnetic state, whose order, uneven filling of the orbitals or slight distortion can give a site a gradient or an asymmetry that the structure's symmetry forbids. Where it makes a site's atoms differ, the largest is given. An NQR line leaves out the hyperfine field of that order, which would split it.", "In our tests on five metals of lanthanides with 4f in the core, each relaxed in both codes, our DFT code's and VASP's gradients at atoms other than the lanthanide and Pt differed by up to a quarter, and small ones and their asymmetries by more.", "Any hyperfine field from the 4f moments of Sm is left out.", "The remaining notes are on the crystal's structure and ground state.", "Sm is calculated as trivalent, with its 4f electrons held in the core, so their moment and levels are left out. Its PAW file is pslibrary's, regenerated with an added f projector that was set by agreement with VASP.", "r²SCAN can give a metal moments that are too large, or that the real one lacks, and can choose the wrong order."], "caution": "Some of these results are doubtful; see the notes after them.", "structure": {"cell": {"a": 7.672, "c": 11.557}, "sites": [["Sm", "4a", 0, 0, 0.25], ["Co", "4d", 0, 0.5, 0], ["Co", "16k", 0.0682, 0.1964, 0], ["Co", "16l", 0.1288, 0.6288, 0.3197], ["Si", "16l", 0.1674, 0.6674, 0.1244]], "relaxed_in": "r²SCAN", "starting_structure": "a measured one from the Crystallography Open Database"}, "values": {"sites": {"Sm": {"Vzz_1e21_V_per_m2": null}, "Co1": {"Vzz_1e21_V_per_m2": -4.94, "asymmetry": 0.06, "Vzz_axis": "at right angles to c", "isotope": "59Co", "quadrupole_coupling_size_MHz": 50.2, "highest_NQR_line_MHz": 10.7}, "Co2": {"Vzz_1e21_V_per_m2": -2.93, "asymmetry": 0.4, "Vzz_axis": "at right angles to c", "isotope": "59Co", "quadrupole_coupling_size_MHz": 29.8, "highest_NQR_line_MHz": 6.28}, "Co3": {"Vzz_1e21_V_per_m2": 5.13, "asymmetry": 0.06, "Vzz_axis": "at 66° to its shortest bond (to Si)", "isotope": "59Co", "quadrupole_coupling_size_MHz": 52.1, "highest_NQR_line_MHz": 11.2}, "Si": {"Vzz_1e21_V_per_m2": -1.98, "asymmetry": 0.62}}}, "ground_state": {"method": "r²SCAN", "program": "our DFT code", "energy_above_hull_meV_per_atom": 0, "magnetic_order_without_4f_moments": "ferromagnetic"}, "notes_on_the_results": {"notes": ["In 10²¹ V/m², Vzz comes out as +4.75 (asymmetry 0.00) at Sm. That isn't given as a value, since the 4f electrons are frozen as a round shell, which leaves out their own gradient.", "By Löwdin's projections, Co1's d orbitals hold 7.92 electrons, and dxy + dx²−y² − (dxz + dyz)/2 − dz² is −0.27, with z along the axis of Vzz; Co2's d orbitals hold 7.80 electrons, and dxy + dx²−y² − (dxz + dyz)/2 − dz² is −0.02, with z along the axis of Vzz; Co3's d orbitals hold 7.97 electrons, and dxy + dx²−y² − (dxz + dyz)/2 − dz² is +0.11, with z along the axis of Vzz. These counts move charge from anions to cations, so they compare only between sites with like neighbours, and to about 0.03 electron. A positive imbalance makes Vzz more positive, but uneven p orbitals, which aren't counted, often outweigh it.", "At Si, a coarser mesh of k-points may change the gradient by up to a quarter, or by 0.04 × 10²¹ V/m² where it is small."]}, "run_times": {"this_property": ["Our DFT code, r²SCAN single point with electric field gradients, 2 runs (28 atoms, spin-polarised): 53 s (200 k-points) and 72 s (7×7×7 k-mesh) on 16 vCPUs (AMD EPYC).", "Our DFT code, r²SCAN single point (28 atoms, 400 k-points, spin-polarised): 2.0 min on 16 vCPUs (AMD EPYC).", "Together these used 65 vCPU-minutes."]}}